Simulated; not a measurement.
{"formula": "PbLuCuS3", "space_group": "Cmcm", "property": "refractive index and optical absorption", "method": {"name": "r²SCAN with spin–orbit coupling, by independent particles, with the shift that would give HSE06's gap without the coupling, and without excitons, local fields or phonons", "program": "dft", "known_error": "In our tests it missed 15 measured gaps of compounds of Tl, Pb or Bi by 0.4 eV on average, mostly too low, and eight refractive indices were 4% too high."}, "notes": ["Each transition is smeared by 0.1 eV, which limits how well an onset is placed.", "The remaining notes are on the crystal's structure and ground state.", "r²SCAN puts Cu's and Ag's filled d levels too high, so such a compound's gap is typically 0.6 to 1.1 eV too narrow, and can close.", "With spin–orbit coupling a gap in r²SCAN is usually too narrow, so it needn't be nearer the real one than the gap without."], "values": {"refractive_index_at_long_wavelengths": 2.96, "electronic_permittivity": 8.75, "refractive_index_at_589_nm": 3.38, "refractive_index_at_589_nm_by_polarisation": {"along a": 3.48, "along b": 3.37, "along c": 3.28}, "birefringence_at_long_wavelengths": 0.135, "birefringence_at_589_nm": 0.201, "abbe_number": null, "onset_of_direct_absorption_at_1_per_μm_eV": 2.38, "onset_above_band_gap_eV": 0.4, "onset_of_direct_absorption_at_10_per_μm_eV": 2.63, "direct_absorption_at_589_nm_per_μm": 0, "efficiency_of_an_ideal_solar_cell_0.5_μm_thick_by_direct_absorption_percent": 11.5}, "structure": {"cell": {"a": 3.87, "b": 12.977, "c": 10.029}, "sites": [["Pb", "4c", 0, 0.2484, 0.25], ["Lu", "4a", 0, 0, 0], ["Cu", "4c", 0, 0.5312, 0.25], ["S", "4c", 0, 0.9256, 0.25], ["S", "8f", 0, 0.3647, 0.5638]], "relaxed_in": "r²SCAN", "starting_structure": "a calculated one from the Materials Project"}, "ground_state": {"method": "r²SCAN", "program": "dft", "energy_above_hull_meV_per_atom": 0, "magnetic_order": "none"}, "notes_on_the_results": {"notes": ["Every transition is moved up by 0.67 eV, which without the coupling would make the least direct gap 2.62 eV, as in HSE06. The coupling narrows r²SCAN's least direct gap by 0.24 eV, to 1.72 eV, which the shift makes 2.38 eV. It narrows r²SCAN's band gap by 0.36 eV, and the same change turns the 2.34 eV in HSE06 into 1.98 eV.", "The polarisations' onsets lie close together: their spread, from where one reaches 1 per μm to where all do, is 0.07 eV.", "Up to 9 eV, the mean ε₂, smoothed by 0.1 eV, has peaks of 9.2 at 3.0 eV and 13 at 5.0 eV.", "The mean index rises by 0.6800 from 656 to 486 nm, for an Abbe number of 3.5, which doesn't count, since the crystal absorbs at or near those wavelengths.", "Sunlight (AM1.5G) offers 15.0 mA/cm² above the band gap of 1.98 eV, of which a film 500 nm thick on a mirror, with no reflection at its front, absorbs 7.5 by direct transitions. With only the radiative loss of a perfect absorber with that gap, a film's efficiency would be 11.5%. With so indirect a gap a real film also absorbs with a phonon's help, as silicon does, and could be far more efficient.", "Without the coupling, by the same functional and shift, absorption would reach 1 per μm at 2.70 eV, which is 0.36 eV above its band gap of 2.34 eV; the spread between polarisations would be 0.25 eV; the index at 589 nm would be 3.14; a film's efficiency would be 7.6%.", "The remaining notes are on the crystal's structure and ground state.", "The crystal's relaxation began in space group Cmc2_1 with 12 atoms in the primitive cell, and ended within 0.03 Å of the higher symmetry of space group Cmcm."]}, "run_times": {"this_property": ["r²SCAN single point, 2 runs (12 atoms): 10 s (48 k-points) and 26 s (160 k-points) on 4 vCPUs (Intel Xeon).", "HSE06 single point with band energies (12 atoms, 48 k-points, bands at 2 k-points): 26 s on 16 vCPUs (Intel Xeon).", "r²SCAN+SOC single point with band energies (12 atoms, 48 k-points, with a search for the band edges over many further k-points): 17 s on 16 vCPUs (Intel Xeon).", "r²SCAN+SOC single point with independent-particle optics (12 atoms, 96 k-points, 2,592-point k-mesh for the optics, 270 bands): 18 min on 16 vCPUs (Intel Xeon).", "r²SCAN single point with independent-particle optics (12 atoms, 96 k-points, 2,592-point k-mesh for the optics, 135 bands): 2.5 min on 16 vCPUs (Intel Xeon).", "r²SCAN single point with independent-particle optics (12 atoms, 80 k-points, 40-point k-mesh for the optics, 135 bands, k·p interpolation between the k-points): 70 s on 4 vCPUs (Intel Xeon).", "Together these used 5.9 vCPU-hours."]}}